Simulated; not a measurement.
{"formula": "Ca5YAu6", "space_group": "Immm", "property": "Bader charges", "method": {"name": "r²SCAN, with Bader's analysis of the density", "program": "our DFT code", "known_error": "In our tests on over 100 crystals, our DFT code's and VASP's mean charges of an element differed by 0.01 e in the median, and by about 0.3 e at most, in perchlorates, where our DFT code's match a calculation with all the electrons."}, "notes": ["A Bader charge is not an oxidation state: in a salt it's usually smaller, and in an alloy it also counts how the atoms share the space.", "Our own script averages the atoms' charges, and gives any maximum of the density on a bond between two like atoms of a non-metal or metalloid to those atoms.", "Electrons between the atoms, as in an electride, count as an atom's unless the density has a maximum there.", "The values leave out spin–orbit coupling."], "values": {"mean_charges_e": {"Ca": 1.39, "Y": 1.73, "Au": -1.44}, "mean_basin_volumes_Å3": {"Ca": 13.8, "Y": 15.4, "Au": 32.7}}, "structure": {"cell": {"a": 5.101, "b": 7.166, "c": 15.336}, "sites": [["Ca", "2a", 0, 0, 0], ["Ca", "4i", 0, 0, 0.3286], ["Ca", "4j", 0.5, 0, 0.1645], ["Y", "2d", 0.5, 0, 0.5], ["Au", "4h", 0, 0.2316, 0.5], ["Au", "8l", 0, 0.2573, 0.1612]], "relaxed_in": "r²SCAN", "starting_structure": "a calculated one from the Alexandria database"}, "ground_state": {"method": "r²SCAN", "program": "our DFT code", "energy_above_hull_meV_per_atom": 33, "magnetic_order": "none"}, "run_times": {"this_property": ["Our DFT code, r²SCAN single point with Bader charges (12 atoms, 320 k-points): 17 s on 16 vCPUs (AMD EPYC)."]}}